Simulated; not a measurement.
{"formula": "Ba2Pd3AuSb4", "space_group": "P-4m2", "property": "Mössbauer parameters", "of": {"nucleus": "121Sb"}, "method": {"name": "r²SCAN+rVV10", "program": "dft", "known_error": "In our tests its isomer shifts missed 16 measured ones by 0.5 mm/s on average, and its quadrupole couplings missed 83 measured ones of various elements, three of them Sb's, by 10% in the median."}, "notes": ["The parameters are for atoms at rest. Velocities are for the γ ray of 37.13 keV. The coupling is eQVzz, for the ground level's tabulated quadrupole moment Q of −543 mb (Stone, IAEA, INDC(NDS)-0833, 2021). A site's number counts its element's sites in the structure's order.", "The isomer shift is against InSb, from the density at the nucleus by a straight line that is fitted to the measured shifts of 16 sites. In our tests that line put InSb itself at +0.47 mm/s, and not at zero. How well it ranks similar crystals hasn't been tested.", "Spin–orbit coupling is left out, which can move the gradients at and beside Au and Sb. In our tests it moved some heavy elements' by next to nothing, and Bi's in Bi₂Se₃ by over half."], "structure": {"cell": {"a": 4.773, "c": 10.787}, "sites": [["Ba", "2g", 0, 0.5, 0.2452], ["Pd", "1a", 0, 0, 0], ["Pd", "2g", 0, 0.5, 0.6197], ["Au", "1b", 0.5, 0.5, 0], ["Sb", "1c", 0.5, 0.5, 0.5], ["Sb", "1d", 0, 0, 0.5], ["Sb", "2g", 0, 0.5, 0.869]], "relaxed_in": "r²SCAN+rVV10", "starting_structure": "a calculated one from the Alexandria database"}, "values": {"sites": {"Sb1": {"isomer_shift_mm_per_s": -0.65, "quadrupole_coupling_mm_per_s": 9.63, "Vzz_1e21_V_per_m2": -22.0, "asymmetry": 0, "Vzz_axis": "along c"}, "Sb2": {"isomer_shift_mm_per_s": -0.74, "quadrupole_coupling_mm_per_s": 9.6, "Vzz_1e21_V_per_m2": -21.9, "asymmetry": 0, "Vzz_axis": "along c"}, "Sb3": {"isomer_shift_mm_per_s": 0.77, "quadrupole_coupling_mm_per_s": 2.98, "Vzz_1e21_V_per_m2": -6.79, "asymmetry": 0.36, "Vzz_axis": "at right angles to c"}}, "mean_isomer_shift_mm_per_s": 0.03}, "ground_state": {"method": "r²SCAN+rVV10", "program": "dft", "energy_above_hull_meV_per_atom": 10, "magnetic_order": "none"}, "notes_on_the_results": {"notes": ["By Löwdin's projections, Sb1's valence shell holds 1.63 s and 3.36 p electrons, of which the p orbital along the axis of Vzz holds 1.27 electrons, and the two across it 1.05 each on average; Sb2's valence shell holds 1.63 s and 3.35 p electrons, of which the p orbital along the axis of Vzz holds 1.26 electrons, and the two across it 1.04 each on average; Sb3's valence shell holds 1.57 s and 3.60 p electrons, of which the p orbital along the axis of Vzz holds 1.22 electrons, and the two across it 1.19 each on average. These counts move charge from anions to cations, so they compare only between sites with like neighbours, and to about 0.03 electron. In our tests such counts followed large changes of a gradient, but not always those of about 10%. In a few test crystals an s electron was worth about −19 mm/s of shift, and a p electron +1."]}, "run_times": {"this_property": ["r²SCAN+rVV10 single point with electric field gradients, 2 runs (10 atoms): 25 s (768 k-points) and 37 s (1,620 k-points) on 16 vCPUs (AMD EPYC).", "r²SCAN+rVV10 single point (10 atoms, 384 k-points): 52 s on 4 vCPUs (AMD EPYC).", "Together these used 20 vCPU-minutes."]}}